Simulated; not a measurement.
{"property": "migration barrier of a dopant or an impurity", "host": "LiTaO3", "host_structure": "rhombohedral", "guest": "Cu", "defect": "interstitial Cu", "charge": 2, "unpaired_electrons": 1, "choice_of_charge": "A rough first look in r²SCAN tried the charges +2, +1 and 0, and set aside 0, for which it had no lowest form that held its carriers. This one was taken as the lowest of the rest over part of the gap. It needn't be the stable one at a given Fermi level.", "definition": "The highest point of the lowest path that was found on which the guest can travel without end in at least one direction, counted from the defect's lowest form (a form is a relaxed local minimum), at a fixed charge and spin. As for diffusion in equilibrium, the path needn't pass through that form, though a guest that starts there has to get out of it first. The guest may take a host atom's site while that atom stays beside it (within 3.3 Å for the lowest form, unless the path has a lower one, and about 4.7 Å on the way, or 0.3 Å more in the larger cell). It leaves out the energy to form the defect, and any trapping at others.", "method": "Plane-wave PAW DFT in our DFT code, on the host's r²SCAN lattice, with the supercell fixed and all atoms free. Forms were relaxed from many starts and joined by climbing-image elastic bands, in r²SCAN at 420 eV, in 80 sites with one mean-value k-point. The search then went on from its low forms and hops in 250 sites with the Γ point. In all it took 126 relaxations and 81 bands in r²SCAN. r²SCAN's barrier is from single points on the deciding structures, at 520 eV with one mean-value k-point. HSE06's adds to each of those the change from r²SCAN to HSE06 in the 80-site cell, where both relaxed the forms and the bands. HSE06 had no search of its own. The number of unpaired electrons was held, and a path on which it changes could be lower. A charged cell has a uniform background, and no correction, which would nearly cancel in a barrier. There is no zero-point, thermal, spin–orbit or added dispersion term.", "known_errors": "Against measured barriers of interstitials, r²SCAN missed 13 in covalent semiconductors, mostly silicon, by 0.11 eV on average (at worst 0.75 too low); 5 of H, Li and He in TiO₂, SnO₂ and In₂O₃ by 0.42 eV on average (at worst 1.15 too low); and 10 loosely measured ones, most in nitrides, by 0.43 eV on average (at worst 1.15 too low). HSE06 did about as well. None was of a halogen or in HfO₂, ZrO₂ or Al₂O₃, and a measured barrier can include trapping or be along a harder direction. The search can miss a lower form or path. A second one, with other random starts and twice the effort, moved 3 of 97 barriers by over 0.1 eV. VASP, on the same structures, came within 0.02 eV of 18 r²SCAN barriers of closed-shell defects in hosts with a gap, on average, and 0.11 at worst.", "migration_barrier_eV": {"r2SCAN": 1.03, "HSE06": 1.09}, "r2SCAN_barrier_is_for_travel": "within the (0 0 1) plane", "directions": {"about": "These are r²SCAN's as relaxed, and those by extent count from form A. Directions and planes are in the conventional cell, and stand for their equivalents, which together may span more dimensions than one path does. All but the lowest had a lighter search, and so are upper bounds.", "r2SCAN_barriers_by_extent_of_travel_eV": {"within the (0 0 1) plane": 1.03, "in all three dimensions": 1.75}}, "path": {"about": "Structures and energies here are r²SCAN's as relaxed, before the final single points, and energies count from form A. A letter stands for all of a form's copies by symmetry, and a hop may be taken either way. Up to five of the lowest forms are listed, with those on the path. Other atoms than those named may lie well off their sites.", "forms": {"A": {"r2SCAN_energy_eV": 0.0, "is": "Cu on a site of Li, with a displaced Li atom 3.0 Å from it. Nearest to the guest are 5 O at 1.98 to 2.14 Å and 1 O at 2.36 Å."}, "B": {"r2SCAN_energy_eV": 0.38, "is": "Cu between the sites. Nearest to the guest are 6 O at 1.99 to 2.25 Å and 1 Li at 2.17 Å."}, "C": {"r2SCAN_energy_eV": 0.38, "is": "Cu 0.4 Å from a site of Li, with a displaced Li atom 2.1 Å from it. Nearest to the guest are 6 O at 1.97 to 2.26 Å and 1 Li at 2.14 Å."}, "D": {"r2SCAN_energy_eV": 0.85, "is": "Cu between the sites. Nearest to the guest are 2 O at 1.81 to 1.82 Å and 2 O at 2.04 to 2.08 Å."}, "E": {"r2SCAN_energy_eV": 1.13, "is": "Cu between the sites. Nearest to the guest are 4 O at 1.82 to 2.10 Å."}}, "hops": [{"hop": 1, "between": ["A", "B"], "largest_moves": "Li by 3.0 Å and Cu by 1.7 Å", "r2SCAN_energies_along_it_eV": [0.0, 0.27, 0.37, 0.4, 0.79, 0.95, 0.81, 0.52, 0.38]}, {"hop": 2, "between": ["B", "D"], "largest_moves": "Cu by 1.5 Å and Li by 1.3 Å", "r2SCAN_energies_along_it_eV": [0.38, 0.48, 0.73, 1.03, 0.93, 0.85], "is_the_highest": true, "its_moments_or_occupations_change_on_the_way": true}, {"hop": 3, "between": ["C", "D"], "largest_moves": "Cu by 1.4 Å", "r2SCAN_energies_along_it_eV": [0.38, 0.67, 0.95, 0.9, 0.85]}], "a_sequence_of_hops_that_repeats": [1, 2, 3, 3, 2, 1], "at_the_highest_saddle": "Nearest to the guest are 3 O at 1.82 to 2.01 Å and 1 O at 2.21 Å."}, "r2SCAN_as_relaxed_by_sites_in_the_supercell_eV": {"80": 1.02, "250": 1.03, "80, for the larger cell's form and saddle": 1.02}, "structures": {"about": "The cells are the host's r²SCAN ones. The atoms are those within 4.5 Å of the guest, in Å from it, as r²SCAN relaxed them. The saddle needn't lie beside the lowest form.", "space_group": "R3c (161)", "conventional_cell_ang": [[5.137, 0.0, 0.0], [-2.568, 4.449, 0.0], [0.0, 0.0, 13.802]], "supercell_ang": [[0.0, 0.0, -13.802], [0.0, 14.829, 4.601], [12.842, 7.414, -4.601]], "lowest_form": ["Cu 0.00 0.00 0.00", "O -1.84 0.06 0.73", "O 0.90 1.63 0.73", "O 1.50 -0.11 -1.44", "O -0.88 -1.20 -1.46", "O 1.06 -1.68 0.80", "O -0.76 1.54 -1.62", "Ta 0.00 0.04 -2.93", "Li -2.55 1.52 -0.61", "Ta -2.61 -1.49 -0.56", "Ta 2.62 -1.50 -0.58", "Ta 0.01 3.03 -0.61", "O -1.62 -2.71 0.76", "O -1.57 2.77 0.73", "O 3.23 -0.04 0.75", "Ta 2.60 1.49 1.71", "Ta 0.01 -2.98 1.73", "O -0.62 -1.51 3.06", "O 1.66 0.22 3.05", "O -0.96 1.36 3.10", "Ta -2.55 1.54 1.91", "Li 0.02 -2.94 -2.19", "Li 2.59 1.50 -2.19", "O -3.48 -0.06 -1.54", "Li -2.54 -1.50 2.44", "Li 2.58 -1.48 2.42", "Li 0.04 3.00 2.41", "O 1.94 -2.98 -1.56", "O 1.65 3.18 -1.55", "Li -2.55 1.51 -2.67", "Ta 0.04 -0.01 4.03", "O 0.65 -1.49 -3.83", "O 1.02 1.35 -3.83", "O -1.63 0.22 -3.89", "O -4.10 -1.60 0.77", "O -4.10 1.70 0.72"], "highest_saddle": ["Cu 0.00 0.00 0.00", "O -0.01 -1.32 -1.25", "O 0.83 0.75 1.46", "O -1.31 -0.97 1.17", "O 0.08 2.00 -0.95", "Li -1.04 0.49 -2.04", "O 2.25 0.39 -1.00", "Ta -0.93 0.55 2.49", "Li 1.78 -1.07 1.77", "Ta 1.83 2.02 -0.02", "Ta -0.88 -2.68 -0.05", "O -1.85 1.77 1.34", "O -2.75 0.38 -1.01", "O 0.72 -2.70 1.27", "Ta 1.75 -1.06 -2.39", "O 0.72 0.25 -3.36", "Li -0.84 3.38 0.65", "O -2.51 -2.36 -0.99", "Li -3.39 -1.03 0.60", "O 0.09 -0.85 3.58", "O 2.65 -2.34 -1.08", "O 1.10 3.38 1.27", "O -1.80 -0.82 -3.35", "Ta -3.41 1.91 -0.06", "Li 1.72 1.93 3.00", "O 3.34 1.76 1.26", "Li -0.81 -2.55 3.00", "O 3.67 -1.10 1.31", "O -1.47 1.86 -3.33", "O -2.38 3.21 -1.00", "O -0.18 1.90 3.67", "Ta -0.83 3.39 -2.35", "O -0.17 -4.11 -1.02", "Ta -3.42 -1.07 -2.37", "O 1.10 -2.58 -3.35", "O -2.45 0.29 3.63", "O -1.77 -3.80 1.30", "O 2.74 3.29 -1.04", "O 2.70 0.24 3.53"]}, "warnings_in_any_run_including_those_set_aside": {"cutoff_below_recommended": "The cutoff of 420 eV is below the recommended 500 eV.", "lost_moment": "An atom or the cell lost its initial magnetic moment.", "changed_orbitals": "An atom's p, d or f electrons moved to other orbitals or atoms between two SCF runs.", "changed_spin": "The magnetic moment of an atom or the cell changed by 0.2 Bohr magnetons between two SCF runs.", "neb_electronic_states": "The barrier may be based on energies from two different electronic states.", "neb_end_point": "The first end point is at least 0.035 eV higher than another geometry on the same side of the energy maximum, so the barrier from this end point is underestimated.", "barrier_in_doubt": "The path is highest at an end point, so it has no barrier, to the accuracy of force_tolerance."}, "run_times": ["a first look at one charge, with several r²SCAN relaxations side by side, in our DFT code (81 atoms): 364 s on 16 vCPUs (AMD EPYC).", "a stretch of the search, which is many r²SCAN relaxations and elastic bands, in our DFT code, 5 runs (81 to 251 atoms): 2,703 to 6,768 s each on 16 vCPUs (AMD EPYC).", "r²SCAN single point, in our DFT code, 2 runs (81 atoms): 16 s each on 16 vCPUs (AMD EPYC).", "r²SCAN single point, at the higher cutoff and on the finer mesh, in our DFT code, 5 runs (251 atoms): 140 to 157 s each on 16 vCPUs (AMD EPYC).", "relaxations in r²SCAN and then in HSE06, in our DFT code (81 atoms): 231 s on 16 vCPUs (AMD EPYC).", "elastic bands in r²SCAN and then in HSE06, with their ends' relaxations, in our DFT code, 4 runs (81 atoms): 595 to 751 s each on 16 vCPUs (AMD EPYC).", "HSE06 single point, in our DFT code (81 atoms): 78 s on 16 vCPUs (AMD EPYC)."]}